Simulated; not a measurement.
{"property": "formation energy and charge levels of a defect in a 2D semiconductor or insulator", "host": "monolayer WS₂ (2H)", "formula": "WS2", "defect": "an interstitial of Ni inside the layer", "symbol": "Ni_i", "series": ["Interstitials in monolayer WS₂, with what is put in changing", "Monolayers with Ni as an interstitial, with the host changing", "Ni_i in monolayer WS₂, with the biaxial strain changing"], "method": "Plane-wave PAW DFT in our DFT code, on a free-standing monolayer that repeats only in its plane, with no symmetry and no vibrations. r²SCAN+rVV10 made 125 rough relaxations in a cell of 48 sites at one k-point, from different sites, remade bonds, random moves and net spins, and from the lowest neutral shapes among 120 relaxations in the learned potential PET-MAD and in another. r²SCAN+rVV10 relaxed the lowest few at each charge in the main cell of 108 sites at Γ, and HSE06, which has no dispersion here, relaxed the lowest few of those, and each charge's shape at the next. r²SCAN+rVV10 also tried HSE06's lowest. rev-vdW-DF2 relaxed only r²SCAN+rVV10's lowest, or failing that HSE06's. Each of these three functionals has its own lattice, which is held. Forces were brought under 0.025 eV/Å. The charges from −2 to +2 were tried. The screened hybrid is a single point on HSE06's structure. It is r²SCAN with a share of exact exchange that follows the sheet's calculated screening, from 7% at short range to 100% at long range. Spin–orbit coupling is only in the values that name it, which are single points with any moment along the normal. Each listed charge's lowest state in the main cell was tested by our DFT code's search for lower electronic states. A charged cell is corrected to a lone defect by our own form of the dielectric-slab correction (after Komsa and others, Phys. Rev. X 4, 031044), with r²SCAN+rVV10's static polarisabilities and the far atoms' potentials.", "lab_check_and_known_error": "This kind missed its lab check for levels, sites and ionisation energies, and passed it for the type of doping. The levels were measured by tunnelling in Mo and W dichalcogenides on substrates, while these sheets are free, and are themselves uncertain by 0.1 to 0.35 eV. With spin–orbit shifts added, HSE06's one-electron levels missed 21 measured depths by 0.30 eV on average (14% of the gap, against a mark of 10%), mostly by being shallower, and ordered 87% of clearly different pairs rightly. Its charge transition levels missed 12 by 0.29 eV (15%), the screened hybrid's by 0.27 (14%), and both ordered only 55% rightly. HSE06 had the measured type of doping in 24 of 26 cases, and the site, shape or spin in 10 of 14, some of them measured on thicker crystals, and two hosts' ionisation energies missed by 3% on average. Before doubtful measurements were set aside those were 25 of 29, 10 of 15 and, for three hosts, 6%. No formation energy was checked against a measurement. In r²SCAN+rVV10, and mostly in Mo and W dichalcogenides, a cell about twice as large moved formation energies and levels by 0.02 eV on average (under 1% of the mean energy or gap), though a shallow carrier's can move by 0.2. In that functional VASP repeated 49 formation energies to 0.02 eV on average (0.7% of their mean size), and 99 levels to under 0.01 eV (0.3% of the gap). In 59 cases from across this kind, a search with three times the starts found an HSE06 state that was over 0.1 eV lower (4% of a typical gap) at 10 of 195 charges, by up to 0.85 eV, though at none in a Mo or W dichalcogenide.", "definitions": "A defect counts as named while its guests stay near their sites and no other atom leaves its own by most of a bond. Other defects of the same atoms, such as swaps, weren't searched in full. Charge transition levels are thermodynamic, between the lowest shapes and spins found at each charge, and include the weakly screened energy of charging a sheet in vacuum. Of the band gaps, only the screened hybrid's and G₀W₀'s have that energy too, so a level just beyond another method's edge (a negative depth) can be inside a free sheet's gap. The screened hybrid's depths can be a few tenths of an eV too large, as its gap is mostly wider than G₀W₀'s and lacks spin–orbit coupling. A substrate or a dielectric would narrow the gap, and make donors and acceptors shallower. A carrier spreads over the cell if its mean weight on the outer half of the atoms is over 60% of that on all. A charge that is only such a carrier isn't counted, and a method that doesn't hold a charge has no value for its levels. A defect that is positive at mid-gap acts as a donor, and one that is negative as an acceptor, while a neutral one may still be a deep trap. There two charges are given where a level lies within 0.1 eV, and a neutral defect's spread carrier counts as given up. The screening length is 2π times the in-plane polarisability. One-electron levels are Kohn–Sham eigenvalues above that method's valence band, aligned by the far atoms with no charge correction. They're among the ten bands on either side of the last filled one, less those that spread over the cell. Without spin or spin–orbit coupling each holds two electrons. HSE06's solid reservoirs have r²SCAN+rVV10's cells, which are scaled to its own minimum unless they hold layers, chains or molecules. In a limit that is rich in one of the host's elements, the monolayer sets the other's, and no further compound is considered. A method in which the monolayer is unstable against its elements has no such limits. Heights count from the bent sheet, and nearest atoms are in Å from the defect's middle, with z along the normal. Moments are Hirshfeld's. A small v is a vacancy.", "notes": ["The functionals differ over magnetic metals, and HSE06 suits them least, so formation energies from metallic Ni are less sure, though the levels don't rest on that. In HSE06, r²SCAN+rVV10 and rev-vdW-DF2 that metal has 0.9, 0.7 and 0.6 μB, and a cohesion of 3.4, 4.8 and 4.9 eV an atom.", "In HSE06 neutral Ni_i is metastable, since the same atoms are lower as another defect, which is described at the end. No barrier between them was calculated, and no other neutral value is of that form.", "At the charge +2, this centre's level lies well inside the valence band, and the atoms' lower form is another centre, so the levels and the stable charges leave it out.", "At the charge 0 the atoms ended as another defect than HSE06's, or didn't settle, in r²SCAN+rVV10, rev-vdW-DF2 and r²SCAN+rVV10 with spin–orbit coupling, so those values are left out.", "At the charge -1 the atoms ended in HSE06 as another defect than when neutral, or didn't settle, so the levels and the stable charges leave it out.", "At the charge -2, r²SCAN+rVV10 didn't hold a further electron at the defect."], "host_values": {"lattice_constants_Å": {"HSE06": [3.159], "r²SCAN+rVV10": [3.17], "rev-vdW-DF2": [3.173]}, "bonds_in_HSE06_Å": {"W–S": [2.4]}, "band_gap_eV": {"HSE06": 2.36, "screened hybrid": 2.93, "r²SCAN+rVV10": 1.97, "rev-vdW-DF2": 1.86, "r²SCAN+rVV10 with spin–orbit coupling": 1.71, "G₀W₀ from r²SCAN, on HSE06's structure": 2.7}, "valence_band_from_the_vacuum_eV": {"HSE06": -6.11, "screened hybrid": -6.43, "r²SCAN+rVV10": -5.95, "rev-vdW-DF2": -5.93, "r²SCAN+rVV10 with spin–orbit coupling": -5.72}, "static_screening_length_in_r²SCAN+rVV10_Å": 37.7, "formation_energy_eV_per_formula_unit": {"HSE06": -2.74, "r²SCAN+rVV10": -2.55, "rev-vdW-DF2": -2.49}}, "formation_energy_when_neutral_eV": {"caution": "Some of these results are doubtful; see the notes after them.", "from fcc Ni": {"HSE06": 7.55}, "notes_on_the_results": {"caution": ["At the charge 0 the same atoms were 5.8 eV lower as another defect, in HSE06, which isn't counted."]}}, "energy_released_as_the_free_neutral_atom_joins_the_sheet_eV": {"HSE06": -4.19}, "states": [{"charge": 1, "method": "HSE06", "net_spin_μB": 1, "structure": "One Ni lies in the sheet's middle plane, in a hollow, with 5 W at 2.01, 2.37 (×2) and 3.38 (×2) Å and 2 S at 2.03 Å. Of the host's atoms, these have drawn together: W–W from 3.16 to 2.76 Å (×2). Of the host's atoms, these have drawn apart: S–W from 2.40 to 3.50 Å and S–W from 2.40 to 3.51 Å.", "largest_moments_μB": ["W 0.39", "W 0.17", "W 0.17", "Ni 0.11"], "Bader_charges_e": ["Ni -0.11"], "charge_correction_eV": 0.81, "nearest_atoms": ["Ni 0.00 0.00 0.01", "W -1.74 1.01 0.00", "S 0.89 -0.51 1.76", "S 0.89 -0.51 -1.75", "W 0.68 -2.27 0.00", "W 2.31 0.55 0.00", "S -2.93 -0.23 1.62", "S -1.27 2.65 1.62", "S -2.93 -0.23 -1.62", "S -1.27 2.65 -1.62", "W -2.70 -2.02 0.00", "W 0.40 3.35 0.00", "S -1.06 -2.96 1.54", "S 2.04 2.41 1.54", "S -1.06 -2.96 -1.53", "S 2.04 2.41 -1.53"]}, {"charge": 0, "method": "HSE06", "net_spin_μB": 0, "structure": "One Ni lies in the sheet's middle plane, in a hollow, with 5 W at 2.01, 2.35 (×2) and 3.40 (×2) Å and 2 S at 2.03 Å. Of the host's atoms, these have drawn together: W–W from 3.16 to 2.79 Å (×2). Of the host's atoms, these have drawn apart: S–W from 2.40 to 3.47 Å and S–W from 2.40 to 3.48 Å.", "Bader_charges_e": ["Ni -0.12"], "nearest_atoms": ["Ni 0.00 0.00 0.01", "W -1.73 1.01 0.00", "S 0.86 -0.49 1.78", "S 0.85 -0.49 -1.76", "W 0.65 -2.26 0.00", "W 2.28 0.57 0.00", "S -2.96 -0.19 1.62", "S -1.31 2.66 1.62", "S -2.95 -0.20 -1.62", "S -1.30 2.67 -1.62", "W -2.76 -1.97 0.00", "W 0.33 3.39 0.00", "S -1.11 -2.92 1.53", "S 1.98 2.42 1.53", "S -1.10 -2.92 -1.52", "S 1.98 2.42 -1.52"]}], "lowest_neutral_shapes_of_the_search": [{"method": "r²SCAN+rVV10, roughly, in the small cell", "above_the_lowest_eV": 0.0, "net_spin_μB": 2, "structure": "One W lies 0.70 Å along the normal and 0.92 Å sideways from a site of W, with 1 Ni at 2.24 Å, 6 S at 2.29, 2.31, 2.55, 2.63, 2.67 and 2.81 Å and 4 W at 2.65, 2.68, 3.38 and 3.54 Å. From it, that site's other neighbours are 1 S at 4.28 Å. One Ni lies 0.90 Å along the normal and 0.59 Å sideways from a site of W, with 4 S at 2.08, 2.22, 2.28 and 2.32 Å and 4 W at 2.24, 2.73, 2.89 and 3.31 Å. The sheet bends by 0.2 Å across the cell."}, {"method": "r²SCAN+rVV10, roughly, in the small cell", "above_the_lowest_eV": 1.3, "net_spin_μB": 0, "structure": "One Ni lies in the sheet's middle plane, in a hollow, with 4 W at 2.01, 2.30, 2.35 and 3.34 Å and 2 S at 2.03 Å. Of the host's atoms, these have drawn together: W–W from 3.17 to 2.76 Å (×2). Of the host's atoms, these have drawn apart: S–W from 2.41 to 3.43 Å (×2)."}], "the_same_neutral_atoms_as_another_defect": {"lower_by_eV": {"HSE06": 5.84}, "method": "HSE06", "net_spin_μB": 0, "structure": "One Ni lies 0.97 Å beyond the sheet's outer plane of atoms, in line with a site of W along the normal, with 3 S at 2.11 Å and 1 W at 2.53 Å."}, "run_times": ["r²SCAN+rVV10 single point in our DFT code (48 atoms): 13 s on 4 vCPUs (AMD EPYC).", "r²SCAN+rVV10 rough relaxations of the search, up to eight in turn, in our DFT code, 28 runs (49 atoms): 120 to 2,259 s each on 4 vCPUs (AMD EPYC, Intel Xeon).", "relaxations with a learned potential, and not DFT (49 atoms): 16 s on one shared H100.", "relaxations with the learned potential PET-MAD, and not DFT (49 atoms): 207 s on 16 vCPUs (AMD EPYC).", "r²SCAN+rVV10 single point in our DFT code, 5 runs (108 to 109 atoms): 21 to 46 s each on 16 vCPUs (AMD EPYC).", "r²SCAN+rVV10 relaxation in our DFT code, 11 runs (109 atoms): 30 to 440 s each on 16 vCPUs (AMD EPYC, Intel Xeon).", "HSE06 single point in our DFT code (108 atoms): 15 s on one H200.", "HSE06 relaxation in our DFT code, 10 runs (109 atoms): 11 to 57 s each on one H200.", "r²SCAN+rVV10 search for a lower electronic state in our DFT code, 4 runs (109 atoms): 104 to 337 s each on 16 vCPUs (AMD EPYC).", "HSE06 search for a lower electronic state in our DFT code, 2 runs (109 atoms): 38 to 46 s each on one H200.", "HSE06 relaxation in our DFT code, 2 runs (109 atoms): 278 to 286 s each on 16 vCPUs (Intel Xeon).", "HSE06 relaxation in our DFT code (109 atoms): 15 s on one H100.", "HSE06 search for a lower electronic state in our DFT code, 2 runs (109 atoms): 1,070 to 3,116 s each on 32 vCPUs (Intel Xeon).", "screened hybrid single point in our DFT code (108 atoms): 20 s on one H200.", "screened hybrid single point with a search for a lower electronic state in our DFT code, 2 runs (109 atoms): 710 to 824 s each on 32 vCPUs (AMD EPYC, Intel Xeon).", "rev-vdW-DF2 single point in our DFT code (108 atoms): 19 s on 16 vCPUs (AMD EPYC).", "rev-vdW-DF2 relaxation with a search for a lower electronic state in our DFT code, 3 runs (109 atoms): 107 to 129 s each on 16 vCPUs (AMD EPYC, Intel Xeon).", "r²SCAN+rVV10 spin–orbit single point in our DFT code (108 atoms): 9 s on one H200.", "r²SCAN+rVV10 spin–orbit single point with a search for a lower electronic state in our DFT code (109 atoms): 153 s on 32 vCPUs (AMD EPYC).", "screened hybrid single point with a search for a lower electronic state in our DFT code (109 atoms): 72 s on one H200.", "r²SCAN+rVV10 spin–orbit single point with a search for a lower electronic state in our DFT code (109 atoms): 32 s on one H100.", "r²SCAN+rVV10 spin–orbit single point with a search for a lower electronic state in our DFT code (109 atoms): 38 s on one H200."]}